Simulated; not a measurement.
{"formula": "Au3In2Sb", "space_group": "Cmcm", "property": "plasma frequency and Fermi velocity", "method": {"name": "r²SCAN", "program": "The DFT code and BoltzTraP2 26.3.1", "known_error": "In our tests on 28 metals, its plasma frequencies missed the measured ones by 13% in the median and were mostly too high, most of all in the magnets Fe and FeSn, at 1.7 and 2.6 times the measured."}, "notes": ["BoltzTraP2 interpolated the bands from 13202 irreducible k-points. The sums over the Fermi surface are at 300 K, without spin–orbit coupling. The plasma frequency is Drude's, unscreened. All electrons are taken to have one mean free path λ, which isn't calculated. Correlations that make electrons heavier are left out."], "values": {"plasma_frequency_eV": 5.32, "rms_fermi_velocity_1e5_m_per_s": 9.0, "resistivity_times_mean_free_path_1e-16_ohm_m2": 16.5, "lowest_plasma_frequency_eV": 5.07, "highest_plasma_frequency_eV": 5.57, "resistivity_times_mean_free_path_along_best_axis_1e-16_ohm_m2": 14.5, "resistivity_times_mean_free_path_along_worst_axis_1e-16_ohm_m2": 18.4}, "structure": {"cell": {"a": 13.005, "b": 7.475, "c": 5.62}, "sites": [["Au", "4a", 0, 0, 0], ["Au", "8e", 0.3329, 0, 0], ["In", "8g", 0.1687, 0.1645, 0.25], ["Sb", "4c", 0, 0.6746, 0.25]], "relaxed_in": "r²SCAN", "starting_structure": "a calculated one from the Alexandria database"}, "ground_state": {"method": "r²SCAN", "program": "dft", "energy_above_hull_meV_per_atom": 4, "magnetic_order": "none"}, "notes_on_the_results": {"notes": ["The plasma frequency is 5.57 eV along c, 5.30 along a and 5.07 along b, with a root mean square of 5.32. On their own k-mesh, these sums have 0.30 states per eV and atom at the Fermi level.", "The resistivity times λ is 14.5 × 10⁻¹⁶ Ω m² along c, 16.9 along a and 18.4 along b, with a harmonic mean of 16.5."]}, "run_times": {"this_property": ["r²SCAN single point with band energies, 29 runs (12 atoms, 160 k-points): from 11 s (bands at 56 k-points) to 61 s (bands at 1,200 k-points) on 16 vCPUs (AMD EPYC), summing to 22 min.", "BoltzTraP2, band interpolation and Boltzmann transport, 5 runs (12 atoms, 5 bands): from 5 s (56 irreducible k-points) to 36 s (2,398 irreducible k-points) on 4 vCPUs (AMD EPYC), summing to 63 s.", "BoltzTraP2, band interpolation and Boltzmann transport, 2 runs (12 atoms, 5 bands): 2.4 min (6,336 irreducible k-points) and 13 min (13,202 irreducible k-points) on 32 vCPUs (AMD EPYC).", "Together these used 14 vCPU-hours."]}}